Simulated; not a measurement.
{"property": "energy of a planar fault in a random alloy", "host": "Ag", "host_structure": "fcc", "alloy": "none", "fault": "intrinsic stacking fault on (1 1 1)", "series": ["The intrinsic stacking fault on (1 1 1) in fcc Ag(1−x)Au(x)", "The intrinsic stacking fault on (1 1 1) in fcc Ag(1−x)Pd(x)"], "definition": "The energy is the excess over the same cell before it slips, for each unit of area. This is a pure end of the alloys' series, in their cell and settings, which are less converged than those of a pure crystal's own record.", "method": "r²SCAN, with plane waves and PAW, in a leaning periodic cell of 72 atoms with no vacuum, and one fault in its 14 Å. Its volume and atoms were relaxed. After each slip the atoms and the cell's height relaxed again. The plane waves faded out smoothly about a cutoff of 420 eV, with Gaussian smearing of 0.2 eV, and energies are taken to zero width. It was relaxed on 3×3×2 k-points, and its energy is on 6×6×4. The DFT code's search for lower electronic states ran on each final structure, on the coarser mesh, and included magnetic ones. PBEsol and RPBE repeated it as single points on r²SCAN's structures, at 330 and 330 eV. The structures were scaled by 0.988 for PBEsol and 1.026 for RPBE, which brings the pure host to that functional's own volume. There is no spin–orbit coupling, and no vibration or temperature.", "known_errors": "The changes from the pure host missed their check against six measured alloys, of Cu, Ag, Ni and Ge. All fell, as measured, but five fell too far, and the median error was 91% (19 mJ/m²). In Cu that can take the energy below zero, where the measured ones stay positive. The one semiconductor was GeSi, whose measured change is within its own error. Real alloys needn't be random. Denser k-meshes moved three metallic alloys' energies by about 2 mJ/m² or less, which is up to a third of a small one. Six pure metals in this short cell were within 3 mJ/m² of their own records, which is 16% for Ag. Dilute cells from different seeds can be alike, and then understate the error. ", "fault_energy_mJ_per_m2": {"r2SCAN": 15.8, "PBEsol": 21.2, "RPBE": 10.4}, "at_the_fault_r2SCAN": {"on_the_coarser_mesh_mJ_per_m2": 62.6, "bonds_across_a_plane": {"Ag–Ag": {"count": 36.0, "mean_ang": 2.915}}}, "before_the_slip_r2SCAN": {"a_ang": 4.105, "a_over_the_host's": 1.0, "bonds_in_the_cell": {"Ag–Ag": {"count": 432.0, "mean_ang": 2.903}}, "mean_bader_charges_e": {"Ag": 0.0}, "cell_ang": [[8.708, -5.028, 0.0], [0.0, 10.055, 0.0], [0.0, 0.0, 14.22]], "atoms_ang": ["Ag 1.451 0.838 1.185", "Ag 2.903 3.352 1.185", "Ag 4.354 0.838 1.185", "Ag 5.805 3.352 1.185", "Ag 7.257 0.838 1.185", "Ag 0.000 8.379 1.185", "Ag 1.451 5.866 1.185", "Ag 2.903 -1.676 1.185", "Ag 4.354 5.866 1.185", "Ag 5.805 -1.676 1.185", "Ag 7.257 -4.190 1.185", "Ag 0.000 3.352 1.185", "Ag 2.903 1.676 3.555", "Ag 4.354 4.190 3.555", "Ag 5.805 1.676 3.555", "Ag 7.257 4.190 3.555", "Ag 0.000 6.703 3.555", "Ag 1.451 -0.838 3.555", "Ag 2.903 6.703 3.555", "Ag 4.354 -0.838 3.555", "Ag 5.805 -3.352 3.555", "Ag 7.257 -0.838 3.555", "Ag 0.000 1.676 3.555", "Ag 1.451 4.190 3.555", "Ag 0.000 0.000 5.925", "Ag 1.451 2.514 5.925", "Ag 2.903 0.000 5.925", "Ag 4.354 2.514 5.925", "Ag 5.805 0.000 5.925", "Ag 7.257 2.514 5.925", "Ag 0.000 5.028 5.925", "Ag 1.451 7.541 5.925", "Ag 2.903 5.028 5.925", "Ag 4.354 -2.514 5.925", "Ag 5.805 5.028 5.925", "Ag 7.257 -2.514 5.925", "Ag 1.451 0.838 8.295", "Ag 2.903 3.352 8.295", "Ag 4.354 0.838 8.295", "Ag 5.805 3.352 8.295", "Ag 7.257 0.838 8.295", "Ag 0.000 8.379 8.295", "Ag 1.451 5.866 8.295", "Ag 2.903 -1.676 8.295", "Ag 4.354 5.866 8.295", "Ag 5.805 -1.676 8.295", "Ag 7.257 -4.190 8.295", "Ag 0.000 3.352 8.295", "Ag 2.903 1.676 10.665", "Ag 4.354 4.190 10.665", "Ag 5.805 1.676 10.665", "Ag 7.257 4.190 10.665", "Ag 0.000 6.703 10.665", "Ag 1.451 -0.838 10.665", "Ag 2.903 6.703 10.665", "Ag 4.354 -0.838 10.665", "Ag 5.805 -3.352 10.665", "Ag 7.257 -0.838 10.665", "Ag 0.000 1.676 10.665", "Ag 1.451 4.190 10.665", "Ag 0.000 0.000 13.035", "Ag 1.451 2.514 13.035", "Ag 2.903 0.000 13.035", "Ag 4.354 2.514 13.035", "Ag 5.805 0.000 13.035", "Ag 7.257 2.514 13.035", "Ag 0.000 5.028 13.035", "Ag 1.451 7.541 13.035", "Ag 2.903 5.028 13.035", "Ag 4.354 -2.514 13.035", "Ag 5.805 5.028 13.035", "Ag 7.257 -2.514 13.035"]}, "run_times": ["r²SCAN relaxation of the perfect crystal, in the DFT code (1 atoms): 11 s on 8 vCPUs (AMD EPYC).", "r²SCAN relaxation and single point of the perfect alloy, in the DFT code (72 atoms): 274 s on 16 vCPUs (AMD EPYC).", "r²SCAN relaxation and single point of the alloy, slipped on one plane, in the DFT code (72 atoms): 311 s on 16 vCPUs (AMD EPYC).", "PBEsol search for the perfect crystal's volume, in the DFT code (1 atoms): 5 s on 8 vCPUs (AMD EPYC).", "PBEsol single points on r²SCAN's structures, in the DFT code, 2 runs (72 atoms): 67 to 103 s each on 16 vCPUs (AMD EPYC).", "RPBE search for the perfect crystal's volume, in the DFT code (1 atoms): 6 s on 8 vCPUs (AMD EPYC).", "RPBE single points on r²SCAN's structures, in the DFT code, 2 runs (72 atoms): 46 to 60 s each on 16 vCPUs (AMD EPYC)."]}